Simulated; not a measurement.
{"material": "amorphous Ti₀.₇La₀.₃O₁.₅₉N₀.₁₈ on Si", "family": "amorphous insulators on silicon, germanium and other cubic channels", "design": {"channel": "Si", "host": "Ti", "guest": "La", "share": 0.3, "nitrogen": 0.1}, "what": "one periodic stack of amorphous Ti₀.₇La₀.₃O₁.₅₉N₀.₁₈ and Si(001), with two interfaces", "formula": "La12Ti28N8O78Si88", "method": "A stack is periodic, with two abrupt interfaces on Si(001), and has no native oxide, interlayer, hydrogen or fixed charge. The insulator has just enough extra anions to take the electrons of the faces' cut bonds. The insulator was melted and quenched between the faces by the learned potential PET-MAD, with every mass set to 25 u, under restraints that keep the channel whole, its back bonds free of anions, the anions apart and the film unpolarised. Then r²SCAN relaxed it for up to about eight steps at one k-point, with the channel's inner planes held, and lined up the two sides by the potentials at their atoms. The insulator's edges are medians over 6 cells of the glass alone, which PET-MAD quenched and r²SCAN relaxed. They are from PBE0 with 1/ε∞ of exact exchange, in one snapshot of PET-MAD's zero-point and 300 K vibrations. The channel's edges are HSE06's at r²SCAN's lattice, with the valence edge raised as spin–orbit coupling raises r²SCAN's. The code is our DFT code, but for the channel's lattice and spin–orbit shift and the glass's ε∞, which are VASP's.", "check_against_measurements": {"summary": "This method failed its check, against internal photoemission from one group on 12 channels and photoemission from seven groups on silicon. Between channels, a change in the insulator's conduction edge over the channel's valence edge was 0.68 eV off (root mean square), where 0.5 was allowed and predicting no change gives 0.70. A change of insulator was 0.69 eV off for electrons, against 0.64, and 0.87 for holes, against 0.92. Without silica, both were about twice as far off as predicting no change. Against internal photoemission, the conduction edges of insulators other than silica lay 0.5 eV too low on silicon, on average, and 0.5 eV too high on germanium. Barriers for holes were 0.7 eV too high on average, and Al₂O₃'s and HfO₂'s on silicon 0.9 to 2.3 eV too high. Nine of the alloy channels weren't compared, SiGe among them. The channel's gap, which the barrier for electrons subtracts, is unchecked, as are the density, the permittivity and the bonds.", "properties": {}}, "caveats": ["The potential feels no long-range field, and it sets where the ions near the interface end up, and so the interface's dipole. Melting eight pairs again in r²SCAN moved their mean barriers by up to 0.7 eV, and the standard errors leave that out.", "A stack has a gap if r²SCAN gives it over 0.3 eV at its one k-point. The others are averaged in, and the mean is unsound if they are the majority.", "By our own rule, a cell is partly crystallised if its cations' strongest Bragg peak is over half a perfect crystal's. Glassy ones have 0.15 to 0.4 of it, and some lie between.", "The hybrid's gaps of these glasses can miss those of real films by about 2 eV either way. Silica's is 9.9 eV against a measured 8.9 (Afanas'ev and Stesmans, 2000)."], "against_photoemission": "This very pair wasn't compared. In the check's TiO₂ on Si, the barrier for holes is 1.13 eV above one group's measured value. Nitrogen moves the valence edge, and this design may miss by another amount.", "this_stack": {"electron_barrier_ev": 0.505, "hole_barrier_ev": 2.614, "r2scan_gap_at_one_k_point_ev": 0.786}, "mean_of_all_stacks": {"electron_barrier_ev": 0.541, "hole_barrier_ev": 2.58, "percent_with_a_gap": 100.0}, "partly_crystallised": false, "strongest_bragg_peak_of_the_cations": 0.215, "mean_atom_of_the_channel_faces": {"bonds_to_insulator_anions": 2.0, "bonds_to_insulator_cations": 0.062, "bonds_along_the_face": 0.0, "share_with_under_four_bonds": 0.0}, "largest_force_left_ev_angstrom": 0.466, "quench_ps": 13.8, "structure_from_learned_potential": {"lattice_angstrom": [[10.88, 0.0, 0.0], [0.0, 10.88, 0.0], [0.0, 0.0, 30.316]], "sites_fractional": [["Si", 0.9873, 0.9781, 0.4416], ["Si", 0.2889, 0.2594, 0.4526], ["Si", 0.9727, 0.4749, 0.4531], ["Si", 0.2425, 0.7765, 0.4464], ["Si", 0.4698, 0.9639, 0.4473], ["Si", 0.7629, 0.2672, 0.4574], ["Si", 0.4714, 0.4873, 0.4464], ["Si", 0.7873, 0.7612, 0.4467], ["Si", 0.1259, 0.3649, 0.4115], ["Si", 0.3817, 0.1204, 0.4032], ["Si", 0.1235, 0.8798, 0.3953], ["Si", 0.3566, 0.6253, 0.4046], ["Si", 0.6257, 0.3759, 0.4078], ["Si", 0.8642, 0.1257, 0.407], ["Si", 0.6249, 0.8629, 0.4068], ["Si", 0.8814, 0.6158, 0.4019], ["Si", 0.9983, 0.2469, 0.3622], ["Si", 0.2536, 0.0061, 0.3564], ["Si", 0.9992, 0.7454, 0.3566], ["Si", 0.24, 0.4937, 0.3607], ["Si", 0.5053, 0.2508, 0.3599], ["Si", 0.7442, 0.9974, 0.3609], ["Si", 0.496, 0.7433, 0.3605], ["Si", 0.7467, 0.4972, 0.3594], ["Si", 0.125, 0.125, 0.314], ["Si", 0.375, 0.375, 0.314], ["Si", 0.125, 0.625, 0.314], ["Si", 0.375, 0.875, 0.314], ["Si", 0.625, 0.125, 0.314], ["Si", 0.875, 0.375, 0.314], ["Si", 0.625, 0.625, 0.314], ["Si", 0.875, 0.875, 0.314], ["Si", 0.0, 0.0, 0.2692], ["Si", 0.25, 0.25, 0.2692], ["Si", 0.0, 0.5, 0.2692], ["Si", 0.25, 0.75, 0.2692], ["Si", 0.5, 0.0, 0.2692], ["Si", 0.75, 0.25, 0.2692], ["Si", 0.5, 0.5, 0.2692], ["Si", 0.75, 0.75, 0.2692], ["Si", 0.125, 0.375, 0.2243], ["Si", 0.375, 0.125, 0.2243], ["Si", 0.125, 0.875, 0.2243], ["Si", 0.375, 0.625, 0.2243], ["Si", 0.625, 0.375, 0.2243], ["Si", 0.875, 0.125, 0.2243], ["Si", 0.625, 0.875, 0.2243], ["Si", 0.875, 0.625, 0.2243], ["Si", 0.0, 0.25, 0.1794], ["Si", 0.25, 0.0, 0.1794], ["Si", 0.0, 0.75, 0.1794], ["Si", 0.25, 0.5, 0.1794], ["Si", 0.5, 0.25, 0.1794], ["Si", 0.75, 0.0, 0.1794], ["Si", 0.5, 0.75, 0.1794], ["Si", 0.75, 0.5, 0.1794], ["Si", 0.125, 0.125, 0.1346], ["Si", 0.375, 0.375, 0.1346], ["Si", 0.125, 0.625, 0.1346], ["Si", 0.375, 0.875, 0.1346], ["Si", 0.625, 0.125, 0.1346], ["Si", 0.875, 0.375, 0.1346], ["Si", 0.625, 0.625, 0.1346], ["Si", 0.875, 0.875, 0.1346], ["Si", 0.0011, 0.9986, 0.0879], ["Si", 0.2504, 0.254, 0.0898], ["Si", 0.997, 0.5031, 0.0884], ["Si", 0.2508, 0.7533, 0.088], ["Si", 0.4973, 0.0007, 0.089], ["Si", 0.7517, 0.2537, 0.089], ["Si", 0.5012, 0.4953, 0.0895], ["Si", 0.7514, 0.7534, 0.0888], ["Si", 0.1292, 0.3822, 0.0446], ["Si", 0.3777, 0.1342, 0.0447], ["Si", 0.134, 0.8854, 0.0401], ["Si", 0.3736, 0.6171, 0.0455], ["Si", 0.6332, 0.3818, 0.0423], ["Si", 0.8749, 0.1275, 0.044], ["Si", 0.6261, 0.879, 0.0439], ["Si", 0.8788, 0.635, 0.0419], ["Si", 0.0211, 0.2396, 0.0026], ["Si", 0.2394, 0.0389, 0.9948], ["Si", 0.029, 0.7386, 0.9972], ["Si", 0.2322, 0.5202, 0.9949], ["Si", 0.5239, 0.238, 0.9995], ["Si", 0.7296, 0.0258, 0.9987], ["Si", 0.5169, 0.7269, 0.0048], ["Si", 0.7325, 0.5337, 0.9967], ["N", 0.9691, 0.5825, 0.8839], ["Ti", 0.4454, 0.7429, 0.6914], ["Ti", 0.4475, 0.0696, 0.5451], ["O", 0.9734, 0.0236, 0.7868], ["La", 0.0737, 0.4871, 0.8183], ["O", 0.0874, 0.9769, 0.5745], ["O", 0.8735, 0.3685, 0.4677], ["O", 0.2677, 0.52, 0.7452], ["O", 0.5991, 0.4825, 0.5715], ["O", 0.7788, 0.4767, 0.6341], ["O", 0.0609, 0.3577, 0.881], ["O", 0.3251, 0.8109, 0.7248], ["O", 0.4258, 0.182, 0.6794], ["La", 0.1328, 0.6798, 0.6988], ["La", 0.6563, 0.5199, 0.8707], ["O", 0.0007, 0.8423, 0.8532], ["Ti", 0.7928, 0.0347, 0.6421], ["O", 0.1485, 0.8179, 0.6337], ["Ti", 0.1127, 0.2262, 0.912], ["Ti", 0.603, 0.2529, 0.7014], ["N", 0.2269, 0.1094, 0.6274], ["Ti", 0.5944, 0.8543, 0.8506], ["O", 0.517, 0.5692, 0.4882], ["O", 0.1278, 0.6279, 0.9848], ["O", 0.4546, 0.2139, 0.5815], ["O", 0.038, 0.1034, 0.8878], ["O", 0.4474, 0.5871, 0.8973], ["Ti", 0.3731, 0.7291, 0.9114], ["O", 0.1477, 0.0801, 0.7145], ["O", 0.0213, 0.2804, 0.6365], ["La", 0.3315, 0.6964, 0.7997], ["La", 0.857, 0.9886, 0.8848], ["La", 0.8241, 0.5304, 0.7096], ["O", 0.6221, 0.6326, 0.9844], ["O", 0.2548, 0.3691, 0.5882], ["O", 0.3461, 0.6136, 0.6671], ["O", 0.7108, 0.2217, 0.5044], ["O", 0.5405, 0.4065, 0.6633], ["O", 0.3819, 0.3747, 0.4631], ["Ti", 0.3448, 0.2377, 0.6312], ["Ti", 0.6107, 0.098, 0.8045], ["La", 0.0458, 0.4097, 0.5758], ["N", 0.4995, 0.6256, 0.734], ["O", 0.0117, 0.3034, 0.7889], ["O", 0.2692, 0.2453, 0.7708], ["Ti", 0.2875, 0.5127, 0.6177], ["Ti", 0.9088, 0.1799, 0.7812], ["La", 0.6719, 0.2564, 0.5802], ["O", 0.6239, 0.0243, 0.8643], ["O", 0.4967, 0.3604, 0.864], ["O", 0.7921, 0.9819, 0.9539], ["O", 0.4569, 0.1587, 0.8163], ["O", 0.8017, 0.9872, 0.7066], ["N", 0.2938, 0.4547, 0.8346], ["O", 0.6026, 0.921, 0.7899], ["O", 0.5796, 0.6816, 0.6412], ["Ti", 0.6336, 0.6583, 0.7721], ["Ti", 0.9841, 0.8316, 0.6207], ["O", 0.8116, 0.3809, 0.8724], ["O", 0.12, 0.6973, 0.7915], ["Ti", 0.3985, 0.4799, 0.7133], ["O", 0.3588, 0.8665, 0.4606], ["O", 0.7242, 0.7955, 0.8749], ["O", 0.3956, 0.856, 0.6252], ["O", 0.1304, 0.1459, 0.9802], ["Ti", 0.2492, 0.9422, 0.6065], ["O", 0.0163, 0.5034, 0.7243], ["Ti", 0.3842, 0.3241, 0.8021], ["Ti", 0.1593, 0.0789, 0.5282], ["Ti", 0.0789, 0.8671, 0.7963], ["La", 0.3445, 0.0486, 0.741], ["O", 0.2773, 0.1846, 0.4992], ["O", 0.0391, 0.8555, 0.734], ["O", 0.1409, 0.7501, 0.4857], ["N", 0.9681, 0.0007, 0.6499], ["O", 0.8263, 0.1055, 0.5872], ["O", 0.477, 0.3659, 0.752], ["Ti", 0.3552, 0.4219, 0.8907], ["Ti", 0.9764, 0.7243, 0.5048], ["O", 0.3715, 0.599, 0.5724], ["O", 0.7354, 0.7553, 0.7391], ["O", 0.6181, 0.1229, 0.985], ["O", 0.5509, 0.6942, 0.823], ["O", 0.4303, 0.7777, 0.965], ["O", 0.1322, 0.5565, 0.6204], ["Ti", 0.9954, 0.0118, 0.7151], ["N", 0.5601, 0.8881, 0.6844], ["O", 0.681, 0.1708, 0.6538], ["O", 0.305, 0.0098, 0.9487], ["O", 0.2335, 0.9149, 0.7996], ["O", 0.4706, 0.2808, 0.9527], ["O", 0.0009, 0.5453, 0.5008], ["O", 0.7587, 0.1702, 0.8114], ["O", 0.4364, 0.8487, 0.8753], ["Ti", 0.0524, 0.128, 0.6135], ["O", 0.9407, 0.7181, 0.6582], ["O", 0.2758, 0.4719, 0.9473], ["O", 0.57, 0.9993, 0.5797], ["O", 0.0693, 0.2042, 0.555], ["O", 0.2179, 0.7122, 0.8886], ["O", 0.5867, 0.765, 0.559], ["O", 0.9292, 0.1803, 0.7223], ["La", 0.1153, 0.307, 0.7145], ["O", 0.2961, 0.384, 0.6688], ["Ti", 0.5634, 0.8509, 0.6195], ["Ti", 0.0459, 0.7253, 0.8952], ["La", 0.441, 0.1172, 0.9041], ["O", 0.5926, 0.1097, 0.7419], ["O", 0.7228, 0.3398, 0.7212], ["Ti", 0.623, 0.5205, 0.6301], ["O", 0.0718, 0.0378, 0.4808], ["O", 0.9802, 0.3001, 0.9551], ["O", 0.9902, 0.7914, 0.9486], ["O", 0.7262, 0.5355, 0.7891], ["O", 0.2773, 0.2518, 0.8946], ["O", 0.7542, 0.8852, 0.6165], ["O", 0.7848, 0.4895, 0.9493], ["La", 0.7435, 0.9102, 0.5378], ["Ti", 0.9196, 0.4314, 0.9105], ["N", 0.901, 0.8638, 0.4663], ["Ti", 0.5165, 0.6155, 0.5458], ["Ti", 0.669, 0.9155, 0.7288], ["O", 0.7806, 0.7007, 0.4967], ["N", 0.3086, 0.9816, 0.5492], ["O", 0.5289, 0.0217, 0.4924], ["O", 0.9453, 0.7755, 0.5596]]}, "structure_after_r2scan": {"lattice_angstrom": [[10.88, 0.0, 0.0], [0.0, 10.88, 0.0], [0.0, 0.0, 30.316]], "sites_fractional": [["Si", 0.9906, 0.9803, 0.4409], ["Si", 0.295, 0.2616, 0.4527], ["Si", 0.975, 0.477, 0.4523], ["Si", 0.247, 0.7806, 0.4462], ["Si", 0.4732, 0.9668, 0.4465], ["Si", 0.7649, 0.2704, 0.4573], ["Si", 0.476, 0.4898, 0.4493], ["Si", 0.7907, 0.7613, 0.4461], ["Si", 0.1289, 0.3656, 0.4124], ["Si", 0.384, 0.1229, 0.4027], ["Si", 0.1263, 0.881, 0.395], ["Si", 0.3612, 0.6264, 0.4066], ["Si", 0.6265, 0.3786, 0.4088], ["Si", 0.8653, 0.1277, 0.4075], ["Si", 0.6273, 0.8638, 0.4066], ["Si", 0.8826, 0.6165, 0.4011], ["Si", 0.9999, 0.2483, 0.3623], ["Si", 0.2555, 0.0077, 0.3561], ["Si", 0.001, 0.747, 0.3563], ["Si", 0.2436, 0.4955, 0.3614], ["Si", 0.5071, 0.2533, 0.3597], ["Si", 0.746, 0.999, 0.3607], ["Si", 0.4966, 0.7442, 0.3605], ["Si", 0.7471, 0.4971, 0.3591], ["Si", 0.125, 0.125, 0.314], ["Si", 0.375, 0.375, 0.314], ["Si", 0.125, 0.625, 0.314], ["Si", 0.375, 0.875, 0.314], ["Si", 0.625, 0.125, 0.314], ["Si", 0.875, 0.375, 0.314], ["Si", 0.625, 0.625, 0.314], ["Si", 0.875, 0.875, 0.314], ["Si", 0.0, 0.0, 0.2692], ["Si", 0.25, 0.25, 0.2692], ["Si", 0.0, 0.5, 0.2692], ["Si", 0.25, 0.75, 0.2692], ["Si", 0.5, 0.0, 0.2692], ["Si", 0.75, 0.25, 0.2692], ["Si", 0.5, 0.5, 0.2692], ["Si", 0.75, 0.75, 0.2692], ["Si", 0.125, 0.375, 0.2243], ["Si", 0.375, 0.125, 0.2243], ["Si", 0.125, 0.875, 0.2243], ["Si", 0.375, 0.625, 0.2243], ["Si", 0.625, 0.375, 0.2243], ["Si", 0.875, 0.125, 0.2243], ["Si", 0.625, 0.875, 0.2243], ["Si", 0.875, 0.625, 0.2243], ["Si", 0.0, 0.25, 0.1794], ["Si", 0.25, 0.0, 0.1794], ["Si", 0.0, 0.75, 0.1794], ["Si", 0.25, 0.5, 0.1794], ["Si", 0.5, 0.25, 0.1794], ["Si", 0.75, 0.0, 0.1794], ["Si", 0.5, 0.75, 0.1794], ["Si", 0.75, 0.5, 0.1794], ["Si", 0.125, 0.125, 0.1346], ["Si", 0.375, 0.375, 0.1346], ["Si", 0.125, 0.625, 0.1346], ["Si", 0.375, 0.875, 0.1346], ["Si", 0.625, 0.125, 0.1346], ["Si", 0.875, 0.375, 0.1346], ["Si", 0.625, 0.625, 0.1346], ["Si", 0.875, 0.875, 0.1346], ["Si", 0.9989, 0.0002, 0.0879], ["Si", 0.2494, 0.254, 0.0905], ["Si", 0.9952, 0.5044, 0.089], ["Si", 0.2487, 0.7545, 0.0882], ["Si", 0.497, 0.0013, 0.089], ["Si", 0.7507, 0.2539, 0.089], ["Si", 0.5005, 0.4962, 0.09], ["Si", 0.7492, 0.755, 0.0888], ["Si", 0.1262, 0.3815, 0.046], ["Si", 0.3754, 0.1347, 0.0452], ["Si", 0.1301, 0.8863, 0.0399], ["Si", 0.3718, 0.6176, 0.0466], ["Si", 0.6313, 0.3826, 0.0427], ["Si", 0.871, 0.127, 0.0432], ["Si", 0.6246, 0.8803, 0.0429], ["Si", 0.8756, 0.6349, 0.0424], ["Si", 0.0179, 0.2413, 0.0036], ["Si", 0.2359, 0.0402, 0.9961], ["Si", 0.025, 0.7369, 0.9981], ["Si", 0.2288, 0.5193, 0.9977], ["Si", 0.5197, 0.2406, 0.0007], ["Si", 0.7251, 0.0282, 0.9968], ["Si", 0.5135, 0.7272, 0.0055], ["Si", 0.7293, 0.5351, 0.9976], ["N", 0.9602, 0.5776, 0.8817], ["Ti", 0.4518, 0.7486, 0.6903], ["Ti", 0.4465, 0.0811, 0.543], ["O", 0.9618, 0.0358, 0.7805], ["La", 0.0717, 0.4794, 0.8172], ["O", 0.0909, 0.9887, 0.5742], ["O", 0.8737, 0.3736, 0.4679], ["O", 0.2781, 0.5403, 0.7479], ["O", 0.6127, 0.4814, 0.5785], ["O", 0.7895, 0.4937, 0.6438], ["O", 0.0448, 0.348, 0.8786], ["O", 0.3403, 0.8165, 0.7281], ["O", 0.4295, 0.1886, 0.6828], ["La", 0.131, 0.6812, 0.6981], ["La", 0.6511, 0.5277, 0.8727], ["O", 0.9828, 0.846, 0.8521], ["Ti", 0.7992, 0.033, 0.644], ["O", 0.1564, 0.8288, 0.6341], ["Ti", 0.1038, 0.2239, 0.9127], ["Ti", 0.5989, 0.2368, 0.7009], ["N", 0.2256, 0.1238, 0.6299], ["Ti", 0.5806, 0.8459, 0.8513], ["O", 0.5247, 0.5624, 0.4933], ["O", 0.1271, 0.6286, 0.9883], ["O", 0.461, 0.2179, 0.5835], ["O", 0.0323, 0.0962, 0.8913], ["O", 0.4408, 0.586, 0.8998], ["Ti", 0.3598, 0.7242, 0.914], ["O", 0.1553, 0.0762, 0.716], ["O", 0.0248, 0.2918, 0.6333], ["La", 0.3225, 0.709, 0.8024], ["La", 0.8452, 0.9994, 0.8805], ["La", 0.8282, 0.4776, 0.72], ["O", 0.6179, 0.6328, 0.9847], ["O", 0.2638, 0.372, 0.5903], ["O", 0.347, 0.6224, 0.6679], ["O", 0.7155, 0.2247, 0.5052], ["O", 0.5632, 0.4046, 0.672], ["O", 0.3856, 0.3768, 0.4655], ["Ti", 0.3467, 0.2428, 0.6311], ["Ti", 0.5988, 0.0894, 0.8077], ["La", 0.0577, 0.4194, 0.5729], ["N", 0.5217, 0.6246, 0.7275], ["O", 0.9712, 0.3111, 0.7837], ["O", 0.258, 0.2554, 0.7737], ["Ti", 0.294, 0.5189, 0.6193], ["Ti", 0.8766, 0.1875, 0.7697], ["La", 0.6762, 0.261, 0.5802], ["O", 0.6075, 0.0163, 0.8663], ["O", 0.4865, 0.3572, 0.8655], ["O", 0.7852, 0.9901, 0.9507], ["O", 0.4468, 0.1577, 0.8175], ["O", 0.8025, 0.9949, 0.7069], ["N", 0.2855, 0.4563, 0.8383], ["O", 0.5807, 0.9178, 0.7916], ["O", 0.5724, 0.6848, 0.634], ["Ti", 0.6381, 0.6612, 0.772], ["Ti", 0.992, 0.8375, 0.6187], ["O", 0.7941, 0.3773, 0.8744], ["O", 0.1092, 0.6989, 0.7945], ["Ti", 0.4058, 0.4874, 0.7166], ["O", 0.3606, 0.8731, 0.461], ["O", 0.7095, 0.7838, 0.8752], ["O", 0.3991, 0.874, 0.6272], ["O", 0.1273, 0.1476, 0.9818], ["Ti", 0.249, 0.96, 0.6088], ["O", 0.0288, 0.4978, 0.7242], ["Ti", 0.3776, 0.3296, 0.8062], ["Ti", 0.1623, 0.0847, 0.5273], ["Ti", 0.0663, 0.8666, 0.7959], ["La", 0.3427, 0.0491, 0.7466], ["O", 0.2907, 0.1837, 0.4997], ["O", 0.0377, 0.8547, 0.7341], ["O", 0.147, 0.7548, 0.4862], ["N", 0.9734, 0.0034, 0.6495], ["O", 0.8509, 0.1314, 0.5936], ["O", 0.4722, 0.3779, 0.7582], ["Ti", 0.3495, 0.4216, 0.8943], ["Ti", 0.9825, 0.7286, 0.5036], ["O", 0.3791, 0.5992, 0.5731], ["O", 0.7407, 0.775, 0.7491], ["O", 0.6112, 0.1248, 0.9845], ["O", 0.5421, 0.6858, 0.8213], ["O", 0.4261, 0.7783, 0.9656], ["O", 0.1386, 0.5635, 0.6203], ["Ti", 0.0011, 0.0143, 0.7149], ["N", 0.5761, 0.8821, 0.6823], ["O", 0.6786, 0.1683, 0.654], ["O", 0.3006, 0.0102, 0.9497], ["O", 0.2207, 0.9154, 0.8012], ["O", 0.4646, 0.2874, 0.9543], ["O", 0.0056, 0.549, 0.4996], ["O", 0.7543, 0.1435, 0.8139], ["O", 0.4209, 0.8354, 0.8743], ["Ti", 0.0289, 0.1386, 0.6092], ["O", 0.9483, 0.7286, 0.656], ["O", 0.268, 0.473, 0.9492], ["O", 0.576, 0.0095, 0.5776], ["O", 0.0735, 0.2139, 0.5514], ["O", 0.2038, 0.7109, 0.8904], ["O", 0.5849, 0.7732, 0.5567], ["O", 0.9404, 0.185, 0.7127], ["La", 0.1251, 0.3011, 0.7116], ["O", 0.3086, 0.3934, 0.67], ["Ti", 0.5622, 0.8613, 0.6162], ["Ti", 0.0316, 0.7252, 0.8933], ["La", 0.4351, 0.1212, 0.9068], ["O", 0.5834, 0.0967, 0.743], ["O", 0.7322, 0.2922, 0.7339], ["Ti", 0.6332, 0.5268, 0.6374], ["O", 0.076, 0.0418, 0.4798], ["O", 0.9788, 0.3036, 0.9559], ["O", 0.9839, 0.7809, 0.9484], ["O", 0.7299, 0.5365, 0.7899], ["O", 0.268, 0.2523, 0.8966], ["O", 0.7608, 0.8969, 0.6122], ["O", 0.782, 0.4934, 0.9497], ["La", 0.7377, 0.9086, 0.5327], ["Ti", 0.9104, 0.4279, 0.9096], ["N", 0.9043, 0.8652, 0.4652], ["Ti", 0.5279, 0.6133, 0.5506], ["Ti", 0.6676, 0.9224, 0.7299], ["O", 0.7828, 0.704, 0.4967], ["N", 0.313, 0.9901, 0.5512], ["O", 0.5326, 0.0228, 0.4921], ["O", 0.9534, 0.7811, 0.5579]]}, "definitions": "The barrier for holes is the channel's valence edge less the insulator's, and that for electrons is the insulator's conduction edge less the channel's. By our own rule, the glass's valence edge passes over one filled level for every 20 anions, which in oxides usually puts it 0.2 to 0.7 eV under the highest, and with nitrogen can put it further. Its conduction edge passes over up to as many empty levels that are spread over fewer than ten atoms.", "run_times": ["r²SCAN and HSE06 on the channel's crystal in our DFT code (8 atoms): 26 s on 16 vCPUs (Intel Xeon).", "melt, quench and vibrations of the glass with PET-MAD, 6 runs (102 atoms): 1,131 to 2,560 s each on 4 vCPUs (AMD EPYC, Intel Xeon).", "r²SCAN relaxation of the glass in our DFT code, 6 runs (102 atoms): 212 to 563 s each on 16 vCPUs (AMD EPYC, Intel Xeon).", "levels of the glass in our DFT code, once with HSE06 and twice with dielectric-dependent PBE0, 6 runs (102 atoms): 344 to 578 s each on 16 vCPUs (AMD EPYC, Intel Xeon).", "melt and quench of the insulator on the channel with PET-MAD, 10 runs (214 atoms): 973 to 1,450 s each on 16 vCPUs (AMD EPYC, Intel Xeon).", "r²SCAN relaxation of the stack in our DFT code, 10 runs (214 atoms): 121 to 235 s each on 16 vCPUs (AMD EPYC, Intel Xeon)."]}